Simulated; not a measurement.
{"formula": "C2H7N3S", "space_group": "P2_1/c", "property": "spin–orbit splittings at the band edges", "method": {"name": "r²SCAN with spin–orbit coupling", "program": "dft", "known_error": "In our tests on 11 semiconductors with no atom heavier than tellurium, r²SCAN's split-off energies were typically 5% under the measured ones (in Carrier and Wei, arXiv:cond-mat/0403409), while its gaps are usually too narrow, and its spin splittings have had only one test against measurement (Sakano et al., arXiv:1205.3005)."}, "notes": ["The bands, and so the gap, were made self-consistent with spin–orbit coupling, with no atom moved.", "The crystal has an inversion, which with time reversal keeps every level twofold, so no band's spins are split.", "Coordinates of k are in the reciprocal axes of the conventional cell.", "The remaining notes are on the crystal's structure and ground state.", "In a crystal of molecules, the gap in r²SCAN+rVV10 was typically 35 to 45% narrower than by G₀W₀ in our tests."], "values": {"r²SCAN_gap_without_the_coupling_eV": 4.12, "r²SCAN_gap_with_the_coupling_eV": 4.11, "valence_top_at": "near k = (0.5, 0.17, 0)", "conduction_bottom_at": "near k = (0.29, 0, 0.17)", "valence_spin_splitting_meV": 0, "valence_spin_splitting_coefficient_α_eV_Å": 0, "conduction_spin_splitting_meV": 0, "conduction_spin_splitting_coefficient_α_eV_Å": 0}, "structure": {"cell": {"a": 8.546, "b": 5.867, "c": 11.735, "beta": 127.86}, "sites": [["C", "4e", 0.1394, 0.0578, 0.4254], ["C", "4e", 0.3047, 0.6415, 0.8388], ["H", "4e", -0.0166, 0.0388, 0.3786], ["H", "4e", 0.0394, 0.6275, 0.3974], ["H", "4e", 0.1597, 0.2096, 0.3829], ["H", "4e", 0.2283, 0.0736, 0.5428], ["H", "4e", 0.2675, 0.6498, 0.5504], ["H", "4e", 0.3548, 0.5181, 0.3732], ["H", "4e", 0.4533, 0.6487, 0.2955], ["N", "4e", 0.1853, 0.6464, 0.4404], ["N", "4e", 0.2028, 0.6429, 0.8918], ["N", "4e", 0.3806, 0.6606, 0.3383], ["S", "4e", 0.3295, 0.0993, 0.2687]], "relaxed_in": "r²SCAN+rVV10", "starting_structure": "a measured one from the Crystallography Open Database"}, "ground_state": {"method": "r²SCAN+rVV10", "program": "dft", "energy_above_hull_meV_per_atom": 158, "magnetic_order": "none"}, "notes_on_the_results": {"notes": ["Without the coupling, neither edge is a threefold level that lies clear of the other bands, so no split-off energy is given.", "The remaining notes are on the crystal's structure and ground state.", "Its volume ends 7% smaller than in the measured structure from which it began. The calculation leaves out thermal and zero-point expansion."]}, "run_times": {"this_property": ["r²SCAN single point, 2 runs (52 atoms): 6 s (24 k-points) and 11 s (96 k-points) on 16 vCPUs (AMD EPYC).", "r²SCAN single point with band energies, 3 runs (52 atoms, 24 k-points): from 6 s (bands at 26 k-points) to 15 s (bands at 74 k-points) on 16 vCPUs (AMD EPYC), summing to 31 s.", "r²SCAN+SOC single point with band energies (52 atoms, 24 k-points, with a search for the band edges over many further k-points): 13 s on 16 vCPUs (AMD EPYC).", "Together these used 16 vCPU-minutes."]}}